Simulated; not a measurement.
{"series": "SiHCl3* → SiCl3* + H* on CsCl-type RuSi(110)", "what_changes": "the layer that covers the face", "about": "These values are gathered from the members' own records, and the series may have further members that aren't given here. A pair of members is compared in the methods that have both. The methods disagree on it if two put it in opposite orders, each by more than any stated margin, and it's otherwise too close to tell if one is within that margin. Signs are counted likewise. A percentage is null where the mean size is within the margin. Agreement between methods doesn't show that they're right.", "quantities": [{"quantity": "the top above the free molecule, in eV", "methods_and_checks": ["Plane-wave PAW DFT. rev-vdW-DF2 made the structures and vibrations, from starts that learned potentials proposed, and r²SCAN+rVV10, optB88-vdW and RPBE are single points on those structures. optB88-vdW is close kin to rev-vdW-DF2, so their agreement shows little. RPBE has no dispersion, so it binds large fragments too weakly, to the slab and to each other. A star marks what is adsorbed. Energies are electronic, with no zero-point energy unless they say so. PET-MAD ran with D3 dispersion. A covered cell keeps its whole layer, and no barrier to getting through that is counted. Against 15 barriers of small molecules on Ru, Rh, Ir and NiAl, derived from measurements (three are those of functionals that match molecular beams, one of them RPBE), the mean absolute error was 0.41 eV (46% of the mean size) in rev-vdW-DF2, 0.50 (55%) in r²SCAN+rVV10, 0.35 (39%) in optB88-vdW and 0.16 (18%) in RPBE. On average rev-vdW-DF2 put the 7 from the gas 0.56 eV (77%) too low, the 5 splittings on the surface 0.29 eV (31%) too low and the 3 recombinations 0.28 eV (22%) too high. In rev-vdW-DF2, 29 differences between them of over 0.2 eV (0.87 on average) were 58% off, and 86% had the right sign. So rev-vdW-DF2 missed our pass mark (0.2 eV and 25%, with differences under 50% off and 85% right in sign). RPBE met it. Trends between faces are barely tested. No measured case had a halogen, a precursor or a large ligand, or was on Mo or a silicide. That check is of clean faces. Among spectators only two values were checked, water's binding among O on Ru and CO's barrier to burning among O on Rh (with 0.44 of a layer, against the measured 0.5), and the mean absolute error was 0.18 eV (20% of the mean size) in rev-vdW-DF2, 0.33 (37%) in r²SCAN+rVV10, 0.18 (21%) in optB88-vdW and 0.27 (30%) in RPBE. These are too few for a pass."], "members": [{"member": "PF3*, 3 in the cell, or 3.1 a nm²", "note": "Its own record lists doubts.", "rev-vdW-DF2": -0.15, "r²SCAN+rVV10": -0.34, "optB88-vdW": -0.2, "RPBE": 1.46}, {"member": "CO*, 6 in the cell, or 6.2 a nm²", "note": "The reactants are still whole on both sides of this saddle, so it only changes how they're bound. Its own record lists doubts.", "rev-vdW-DF2": -0.19, "r²SCAN+rVV10": -0.37, "optB88-vdW": -0.26, "RPBE": 1.3}, {"member": "O*, 12 in the cell, or 12.3 a nm²", "note": "Its own record lists doubts. ", "r²SCAN+rVV10": 1.06, "optB88-vdW": 1.35, "RPBE": 2.48}, {"member": "Si*, 14 in the cell, or 14.4 a nm²", "note": "Its own record lists doubts.", "rev-vdW-DF2": 0.36, "r²SCAN+rVV10": 0.52, "optB88-vdW": 0.27, "RPBE": 1.23}, {"member": "Ru*, 16 in the cell, or 16.5 a nm²", "note": "The saddle's mode hardly changes the reacting Si–H distance, so it's mainly another motion, such as a turn, a slide or an approach to the slab. Its own record lists doubts.", "rev-vdW-DF2": -0.61, "r²SCAN+rVV10": -0.99, "optB88-vdW": -0.62, "RPBE": 0.31}]}]}